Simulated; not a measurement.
{"material": "amorphous Si₅₉Al₂₄Ba₁₇ oxide", "nominal_atomic_percent": {"Al": 8.86, "Ba": 6.27, "O": 63.1, "Si": 21.77}, "how_its_cells_were_made": "The learned potential PET-MAD-S 1.6 cooled 6 melts of about 100 atoms (starting temperature 4200 to 4400 K) at 93 to 97 K/ps, with its pressure corrected to DFT's, to 45% of their starting temperature, and then to 300 K in a few ps. VASP, in r²SCAN+rVV10 without spin, then relaxed each glass's atoms and volume at 0 K. Springs kept the hot anions from pairing. So fast a quench leaves more disorder than a real glass has, and the composition may really crystallise or unmix.", "cell": "Number 4 of 6. One cell's values scatter about the glass's.", "atoms_in_the_cell": {"Al": 10, "Ba": 6, "O": 65, "Si": 22}, "structure": {"method": "A learned potential's quench, last relaxed in r²SCAN+rVV10 by our DFT code.", "cubic_cell_side_angstrom": 11.356, "positions_angstrom": {"Al": [[3.91, 4.53, 1.91], [0.48, 4.07, 9.95], [8.62, 5.89, 2.52], [0.42, 7.42, 10.29], [5.33, 1.65, 8.52], [3.22, 8.44, 2.84], [2.01, 10.36, 5.38], [5.15, 1.13, 3.04], [0.24, 6.75, 1.88], [5.51, 1.82, 0.0]], "Ba": [[9.5, 2.6, 4.04], [5.4, 4.01, 5.31], [8.98, 9.57, 4.89], [7.92, 7.7, 8.59], [8.2, 3.81, 8.44], [9.09, 9.44, 0.91]], "O": [[3.08, 4.65, 3.45], [0.01, 1.0, 10.15], [3.64, 1.87, 3.44], [3.6, 5.4, 7.59], [6.54, 1.22, 9.92], [6.2, 8.84, 4.06], [1.73, 7.62, 3.21], [2.29, 0.98, 0.19], [0.96, 7.55, 0.54], [4.61, 10.13, 10.75], [7.44, 7.21, 2.36], [5.43, 11.25, 4.21], [7.91, 10.2, 10.13], [1.21, 4.26, 8.38], [8.81, 0.74, 5.76], [11.32, 7.55, 5.3], [0.32, 10.72, 0.73], [1.29, 0.66, 2.78], [1.1, 5.13, 5.17], [5.0, 3.3, 8.03], [5.57, 4.62, 2.46], [6.68, 1.75, 7.16], [9.99, 11.22, 2.79], [3.52, 9.78, 1.76], [10.66, 8.05, 2.83], [8.69, 0.86, 8.47], [10.82, 1.82, 1.26], [6.47, 2.3, 3.17], [5.25, 0.47, 1.29], [4.63, 7.42, 2.66], [7.22, 10.5, 7.15], [1.18, 2.91, 3.94], [4.5, 4.98, 10.02], [3.43, 9.45, 4.4], [1.81, 10.63, 9.66], [2.27, 6.31, 9.71], [7.95, 4.48, 5.8], [9.9, 7.72, 10.5], [2.16, 0.71, 5.23], [0.56, 8.51, 8.97], [6.65, 2.95, 0.59], [4.2, 1.95, 10.13], [1.73, 9.94, 7.01], [8.28, 7.27, 6.07], [4.51, 7.51, 10.64], [0.66, 9.81, 4.41], [4.78, 0.08, 8.03], [9.36, 5.83, 4.07], [3.28, 5.73, 0.84], [8.88, 1.09, 11.07], [11.13, 5.67, 10.29], [8.14, 4.2, 2.36], [6.13, 9.3, 1.47], [1.82, 3.44, 10.83], [9.83, 6.13, 1.21], [3.93, 2.96, 0.99], [6.25, 5.6, 8.04], [5.03, 9.48, 6.27], [8.35, 5.59, 10.26], [1.28, 6.59, 7.28], [10.3, 3.27, 10.32], [3.2, 8.75, 8.78], [5.7, 9.02, 8.71], [0.58, 5.16, 2.57], [10.21, 5.54, 6.56]], "Si": [[0.28, 6.16, 6.08], [2.97, 2.41, 11.15], [9.66, 6.16, 10.92], [10.32, 1.85, 11.06], [5.64, 10.19, 7.57], [4.84, 10.22, 0.99], [1.15, 0.09, 10.84], [6.71, 3.54, 2.08], [6.09, 8.06, 2.6], [4.45, 8.86, 9.75], [4.92, 4.86, 8.45], [5.03, 9.8, 4.71], [7.87, 0.68, 7.03], [1.76, 9.46, 8.52], [2.11, 1.54, 3.86], [2.11, 5.57, 8.2], [3.61, 6.14, 10.72], [11.28, 0.38, 2.0], [0.45, 8.3, 3.95], [8.83, 5.83, 5.6], [7.99, 0.39, 9.89], [1.5, 4.52, 3.72]]}}, "density": {"method": "The volume that VASP's r²SCAN+rVV10 gave after the learned potential's quench.", "known_error": "It was 4% from the measured density (root mean square) in 45 oxide glasses and dense films.", "g_per_cm3": 3.12}, "thermal_conductivity": {"method": "Calculated by the harmonic theory of Allen and Feldman, in r²SCAN+rVV10 without spin, by our plane-wave PAW DFT code. That relaxed the cell's atoms again at its volume, to 0.003 eV/Å, and found its force constants by perturbation theory, at 500 eV and Γ. They were interpolated to 4×4×4 wavevectors, with the long-ranged forces of the Born charges. A mode's diffusivity sums its couplings to the others by the heat flux, and we gave that sum's delta function a Gaussian's standard deviation of 1.4 meV, which is four spacings of the lower half of the modes. The modes have Bose–Einstein statistics, and the structure is frozen at every temperature. Anharmonicity, the long free paths of sound waves, any electrons' heat and a film's interfaces are left out.", "known_error": "It usually reads low, and it failed its check on films. For about 55 bulk oxide glasses at room temperature, it gave a median 0.8 of the measured value, and 0.65 to 1.1 for eight in ten. About a quarter of those were measured as diffusivities, which we multiplied by our own heat capacities. For 19 oxide and nitride films the median was 0.8 too, but that range was 0.5 to 1.6, and it predicted the changes between one laboratory's films no better than assuming none. In–Zn and In–Ga–Zn oxides read 0.45 to 0.75, and no oxide of Hf or Zr could be checked. Other temperatures are nearly unchecked, and the cold values can be much lower still, as Si₃N₄'s was at 100 K.", "at_300_k_w_per_m_k": 0.688, "along_x_y_and_z_at_300_k_w_per_m_k": [0.594, 0.735, 0.737], "by_temperature_w_per_m_k": {"100 K": 0.351, "150 K": 0.481, "200 K": 0.572, "250 K": 0.638, "300 K": 0.688, "400 K": 0.757, "500 K": 0.801, "600 K": 0.829}}, "dielectric_response": {"method": "Perturbation theory in r²SCAN+rVV10 by our DFT code, on a shifted 2×2×2 mesh, with the ions' part from the harmonic modes at Γ. One soft mode can dominate that part in a cell.", "known_error": "These weren't themselves checked against measurements. In 356 oxide cells both constants were a median 2% above those of a method in VASP, whose static constant erred by about 25% against measured oxides. That one was 1.6 to 1.8 times too high for five of nine films with much La or Zr, and only 0.4 to 0.6 of the four highest measured constants, those of Nb₂O₅, SrTa₂O₆, LaLuO₃ and a bismuth borate.", "electronic_dielectric_constant": 2.5, "static_dielectric_constant": 7.93, "mean_born_charges_e": {"Al": 2.74, "Ba": 2.61, "O": -1.7, "Si": 3.08}}, "run_times": ["r²SCAN+rVV10 relaxation, perturbation theory with a field and Allen–Feldman sums in our DFT code (103 atoms): 502 s on 16 vCPUs (AMD EPYC)."]}